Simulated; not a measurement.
{"molecule": "BCl2(PH3)", "what": "The cross section and rate for the ionisation of dichloro(phosphine)boron by electrons, with its polarisability, in the gas", "formula": "H3BCl2P", "ligands": {"PH3": "phosphine"}, "about": "Each species is calculated as one molecule in vacuum, in its lowest form found. Molecules are chosen to fill series, and some have never been made.", "series": ["The ions of MCl2(PH3), in the gas", "The ions of B(PH3)X2, in the gas", "The ions of BCl2L (L neutral), in the gas", "The ions of BClₙ(PH3), in the gas"], "method": {"structure": "The lowest form found of the neutral, a doublet, from starts that the learned potential OrbMol-v2 proposed. It was relaxed in ωB97X-D3(BJ), in PySCF.", "cross_section": "The binary-encounter-Bethe (BEB) model of Kim and Rudd (Phys. Rev. A 50, 3954), a formula with no fitted constant, on the binding and kinetic energies of Hartree–Fock orbitals from PySCF 2.15.1. Those are in def2-TZVP. The level with the largest share (98%) of the orbital that ωB97X-D3(BJ)'s ion lacks is moved to ωB97M-V's vertical ionisation energy, as is any that lies above that, and the others keep Hartree–Fock's energies, which are often too deep. The rates depend strongly on those levels, so they're rougher than the peak. It's the total over all the ions that a collision gives, but leaves out excitation followed by autoionisation. Orbitals of like energies are listed together. Atoms beyond Ne have that basis uncontracted, and SBKJC core potentials, after Huo and Kim (Chem. Phys. Lett. 319, 576). Ionisation from those cores is left out.", "on_G₀W₀'s_levels": "The same sum, on ωB97X-D3(BJ)'s orbitals in that basis, with their binding energies from PySCF's G₀W₀ (density-fitted, by analytic continuation), and with no level moved. Each estimates a band of the photoelectron spectrum, without spin–orbit coupling, though beyond about 20 eV a real band often breaks up into satellites. Levels that DFT puts deeper than 40 eV only keep DFT's energies, and are marked so. A level's make-up is Löwdin's, in the free atoms' orbitals. Each spin has levels of its own, which only roughly stand for the ion's multiplets.", "dipole_and_polarisability": "ωB97M-V without its VV10 term, in PySCF, with all electrons in x2c-TZVPPall and diffuse functions. The polarisability is the electronic part alone, from the dipole in small static fields."}, "checks_against_measurements": ["On 13 measured peak cross sections of main-group molecules (etchants, CO2 and halides of Si, Ga, Ge and Sn), BEB on Hartree–Fock's levels is off by a mean of 1.54 Å² (20.6%), and it misses the limits that were set beforehand (20% in values, 50% in their differences, and 85% of those with the right sign). Its mean signed error is -9.8%, and its largest is 3.71 Å². Its differences between related molecules are 38% off, and 10 of the 11 that are clearly not zero have the right sign. On those 13, BEB on G₀W₀'s levels is off by 22.7%, and misses the limits too. On 7 more (alcohols, oxides of nitrogen and C2H2), which are too few to judge, the two are off by 12.5% and 20.6%, or 16.1% and 19.5% with a rough value for SiMe4.", "The rates, and the cross sections away from the peak, aren't checked.", "On 240 measured photoelectron bands up to 20 eV, of 50 small closed-shell molecules with no metal (matched in order), G₀W₀ is off by a mean of 0.24 eV (1.6%) and at most 1.0 eV, which passes the limit of 3% that was set beforehand. On 58 measured first bands of closed shells, many with heavy atoms, G₀W₀ is off by a mean of 0.15 eV (1.3%) and at most 0.5 eV, which passes the limit of 3% that was set beforehand. Radicals' aren't checked.", "On 16 measured polarisabilities (of hydrides, halides, three metallocenes and OsO4), ωB97M-V is off by a mean of 0.31 Å³ (3.6%), which passes the limit of 6% that was set beforehand, as do its trends. It had no case like this one, so this counts as unchecked."], "vertical_ionisation_energy_eV": {"ωB97M-V": 6.54, "PBE0-D3(BJ)": 6.72, "r²SCAN-D4": 6.74, "B2GP-PLYP-D3(BJ)": 6.54, "CCSD(T)": 6.56}, "Hartree–Fock_orbitals_[binding_eV,kinetic_eV,electrons]": [[7.1, 23.9, 1, "moved to the ionisation energy"], [11.8, 24.1, 5], [12.4, 23.6, 1], [12.9, 21.2, 1], [13.8, 20.8, 1], [14.5, 24.7, 2], [15.1, 21.0, 2], [15.7, 16.7, 1], [16.5, 16.8, 2], [16.8, 16.9, 1], [17.8, 24.0, 1], [18.8, 23.7, 1], [25.5, 11.0, 2], [29.1, 15.3, 2], [30.1, 15.3, 2], [208.5, 296.7, 2]], "BEB_cross_section_Å²": {"8 eV": 0.323, "10 eV": 0.736, "12 eV": 1.1, "15 eV": 2.52, "20 eV": 5.54, "30 eV": 9.6, "50 eV": 12.7, "70 eV": 13.0, "100 eV": 12.3, "200 eV": 9.35, "500 eV": 5.29, "1000 eV": 3.16}, "its_peak": {"eV": 66, "Å²": 13.0}, "BEB_rate_coefficient_for_Maxwellian_electrons_m³_per_s": {"kT = 2 eV": {"value": 9e-16, "with_the_methods'_highest_and_lowest_ionisation_energies": [8e-16, 9.1e-16]}, "kT = 3 eV": {"value": 4.6e-15, "with_the_methods'_highest_and_lowest_ionisation_energies": [4.2e-15, 4.6e-15]}, "kT = 5 eV": {"value": 2.2e-14, "with_the_methods'_highest_and_lowest_ionisation_energies": [2.2e-14, 2.2e-14]}, "kT = 10 eV": {"value": 1e-13, "with_the_methods'_highest_and_lowest_ionisation_energies": [9.9e-14, 1e-13]}}, "on_G₀W₀'s_levels": {"G₀W₀_levels_[binding_eV,kinetic_eV,electrons,make-up]": [[6.7, 24.4, 1, "40% B 2p, 24% Cl 3p"], [11.3, 24.3, 5, "93% Cl 3p"], [11.6, 23.8, 1, "100% Cl 3p"], [12.3, 21.1, 1, "79% Cl 3p"], [12.8, 21.0, 1, "70% Cl 3p, 21% B 2p"], [13.8, 24.8, 2, "72% Cl 3p"], [14.2, 21.1, 2, "46% Cl 3p, 22% P 3p"], [14.9, 16.6, 1, "46% P 3p, 44% H 1s"], [15.3, 16.7, 1, "44% P 3p, 41% H 1s"], [15.8, 16.9, 2, "43% P 3p, 42% H 1s"], [16.5, 24.6, 1, "36% Cl 3p, 22% P 3p"], [16.9, 24.3, 1, "30% Cl 3p, 25% P 3p"], [22.8, 11.0, 2, "52% P 3s, 29% H 1s"], [24.7, 15.5, 2, "78% Cl 3s, 21% B 2p"], [25.6, 15.5, 2, "73% Cl 3s"], [188.0, 296.4, 2, "100% B 1s", "DFT's"]], "BEB_cross_section_Å²": {"8 eV": 0.264, "10 eV": 0.654, "12 eV": 1.2, "15 eV": 2.95, "20 eV": 6.42, "30 eV": 10.9, "50 eV": 14.1, "70 eV": 14.4, "100 eV": 13.5, "200 eV": 10.2, "500 eV": 5.71, "1000 eV": 3.4}, "its_peak": {"eV": 64, "Å²": 14.4}, "BEB_rate_coefficient_for_Maxwellian_electrons_m³_per_s": {"kT = 2 eV": 8.8e-16, "kT = 3 eV": 4.9e-15, "kT = 5 eV": 2.5e-14, "kT = 10 eV": 1.1e-13}, "agreement": "Its first level, at 6.72 eV, is 3% above ωB97M-V's vertical ionisation energy. Its peak is 11% above that on Hartree–Fock's levels, and its rate at kT = 3 eV is 7% above theirs."}, "in_ωB97M-V": {"dipole_moment_D": 4.35, "mean_polarisability_Å³": 11.4}, "atoms_in_ωB97X-D3(BJ)_Å": "B 0.000 0.000 0.000; Cl -1.011 -1.397 0.416; Cl -0.446 1.664 0.422; P 1.763 -0.326 -0.446; H 2.850 -0.531 0.465; H 1.900 -1.487 -1.221; H 2.309 0.714 -1.213", "run_times": ["ωB97X-D3(BJ) relaxations of a neutral species, with its vibrations, and its single points in four functionals and with spin–orbit coupling, and its ions at that structure, its Hartree–Fock orbitals and its dipole in small fields, in PySCF (7 atoms): 537 s on 4 vCPUs (AMD EPYC).", "ωB97X-D3(BJ) single points of a neutral and its cation, with the neutral's Hartree–Fock orbitals and G0W0 levels, in PySCF (7 atoms): 50 s on 4 vCPUs (AMD EPYC)."]}